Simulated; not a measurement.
{"material": "amorphous Al₃₅La₃₅Zr₃₀ oxide", "family": "optical oxide films and glasses", "design": {"base": "Zr", "second": "La", "second_percent": 35, "third": "Al", "third_percent": 35, "fourth": null, "fourth_percent": 0}, "nominal_atomic_percent": {"Al": 13.21, "La": 13.21, "O": 62.26, "Zr": 11.32}, "method": "The learned potential PET-MAD-S 1.6 cooled 6 melts of about 98 atoms (starting temperature 3900 to 4200 K) at 86 to 92 K/ps, with its pressure corrected to DFT's, to 45% of their starting temperature, and then to 300 K in a few ps. r²SCAN+rVV10 then relaxed each glass's atoms and volume at 0 K. Springs kept the hot anions from pairing. So fast a quench leaves more disorder than a real glass has, and the composition may really crystallise or unmix. VASP then calculated the cells in r²SCAN+rVV10 at one k-point, without spin. A cell counts as relaxed if no force is over 0.15 eV/Å. A learned potential proposes how the ions follow a strain or a field, and directions in which it slides are pinned. That can leave one cell's modulus a fifth too high. The moduli are Voigt's averages, an upper bound. Neighbours are counted within 1.32 times the cation's usual distance to its three nearest anions, and their means are over the cations. The mean bond length averages each kind of bond's median. The formation energy is from the elements' crystals and molecules, whose runs had their own cutoff and k-meshes, with no correction. The electrons' responses are plain r²SCAN's. The spectrum is of independent electrons on a finer mesh, with the empty bands raised by HSE06's shift. Tauc's line is fitted where α is 30,000 to 200,000 per cm, and no gap is given where it ends well below the cells' lowest transitions. The index is at 633 nm, from ε∞ in a finite field, with that spectrum's dispersion.", "check_against_measurements": {"summary": "Against measurements on dense films and bulk glasses of oxides and oxynitrides, this method's mean error, and its root-mean-square error in a change, were: density 1% low and 5% (45 cases); Young's modulus 18% low and 21% (29 cases); index 1% high and 3% (34 cases); dielectric constant κ 3% low and 37% (76 cases); Tauc gap 13% low and 23% (31 cases, and 1 with no value). Over amorphous materials of all sorts, they were 1% high and 2% for 50 bond lengths, and 1% high and 13% for 53 coordination numbers. No formation energy or thermal conductivity was compared.", "properties": {"density": {"bar": "met", "least_change_taken_as_resolved": "12%"}, "Young's modulus": {"bar": "missed, with an error in a change of 21% (23% among films), against a bar of 11% and 64% for predicting no change", "least_change_taken_as_resolved": "26%"}, "refractive index": {"bar": "missed, with an error in a change of 4.1% among films, against a bar of 3.5% and 19% for predicting no change", "least_change_taken_as_resolved": "7%"}, "dielectric constant κ": {"bar": "missed, with an error in a change of 37% (45% among films), against a bar of 15% and 90% for predicting no change", "least_change_taken_as_resolved": "57%"}, "Tauc gap": {"bar": "missed, with an error in a change of 23%, against a bar of 9% and 39% for predicting no change", "least_change_taken_as_resolved": "26%"}, "mean bond length": {"bar": "missed, with an error in a change of 2.7% among films, against a bar of 2% and 22% for predicting no change", "least_change_taken_as_resolved": "4%"}, "mean coordination number": {"bar": "missed, with an error in a change of 13% (15% among films), against a bar of 10% and 69% for predicting no change", "least_change_taken_as_resolved": "17%"}}}, "known_limit": "In the comparison with measurements, five of nine films with much La or Zr had a calculated κ of 1.6 to 1.8 times the measured one, though two of LaLuO₃ had a third too little. So a rise in κ that comes from adding either may not be real.", "density_g_per_cm3": {"mean": 5.077, "standard_error": 0.041, "cells": 6}, "youngs_modulus_gpa": {"mean": 103.242, "standard_error": 3.701, "cells": 6}, "refractive_index": {"mean": 1.965, "standard_error": 0.011, "cells": 4}, "static_dielectric_constant": {"mean": 18.248, "standard_error": 1.017, "cells": 4}, "tauc_gap_ev": {"mean": 5.505, "standard_error": 0.115, "cells": 4}, "mean_coordination": {"mean": 5.848, "standard_error": 0.051, "cells": 6}, "mean_bond_length_angstrom": {"mean": 2.192, "standard_error": 0.009, "cells": 6}, "formation_energy_ev_per_atom": {"mean": -3.558, "standard_error": 0.007, "cells": 6}, "reuss_lower_bound_on_youngs_modulus_gpa": 94.692, "neighbours": {"Al": {"O": {"number": 4.244, "median_distance_angstrom": 1.774}}, "La": {"O": {"number": 7.256, "median_distance_angstrom": 2.495}}, "O": {"Al": {"number": 0.899, "median_distance_angstrom": 1.774}, "La": {"number": 1.538, "median_distance_angstrom": 2.495}, "Zr": {"number": 1.106, "median_distance_angstrom": 2.11}}, "Zr": {"O": {"number": 6.075, "median_distance_angstrom": 2.11}}}, "spectrum": {"note": "Near and below the gap it includes the defect states that so fast a quench leaves.", "photon_energy_ev": [4.5, 5.0, 5.5, 6.0, 6.5, 7.0, 7.5, 8.0, 8.5], "epsilon_2": [0.0, 0.0, 0.05, 0.381, 1.466, 2.894, 3.924, 4.216, 4.279]}, "notes_on_the_results": {"remarks": ["HSE06's highest filled and lowest empty levels at Γ, which may be a defect's, lie 5.27, 5.24, 5.39, 5.28 eV apart in the cells. It puts the six levels on each side of the gap 1.15 eV further apart, on average, than r²SCAN does.", "Tauc's line is fitted to the cells' mean r²SCAN spectrum of independent electrons, raised by that much, where α is 30,000 to 200,000 cm⁻¹. α first reaches 10,000 cm⁻¹ at 5.60 eV and 100,000 cm⁻¹ at 6.30 eV.", "The cells' own indices are 1.951, 1.996, 1.957, 1.955, and those cells' mean density is 5.055 g/cm³."]}, "run_times": ["melt and quench on the learned potential PET-MAD-S 1.6 (with VASP's single points, to correct its pressure), 6 runs (98 to 101 atoms): 4,316 to 8,583 s each on 4 vCPUs (AMD EPYC, Intel Xeon).", "r²SCAN+rVV10 relaxation in VASP, 6 runs (98 to 101 atoms): 585 to 1,333 s each on 16 vCPUs (AMD EPYC).", "r²SCAN response to a field in VASP, 4 runs (98 to 101 atoms): 1,502 to 2,922 s each on 16 vCPUs (AMD EPYC, Intel Xeon).", "r²SCAN+rVV10 force constants in VASP, 4 runs (98 to 101 atoms): 592 to 876 s each on 16 vCPUs (AMD EPYC, Intel Xeon).", "r²SCAN+rVV10 elastic constants in VASP, 6 runs (98 to 101 atoms): 1,329 to 1,746 s each on 16 vCPUs (AMD EPYC, Intel Xeon).", "HSE06 levels in VASP, 4 runs (98 to 101 atoms): 287 to 410 s each on 16 vCPUs (AMD EPYC, Intel Xeon).", "r²SCAN optical spectrum in VASP, 4 runs (98 to 101 atoms): 823 to 1,177 s each on 16 vCPUs (AMD EPYC, Intel Xeon)."]}